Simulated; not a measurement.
{"formula": "ScGa7N8", "space_group": "Cm", "property": "point defect", "of": {"defect": "C on N's site", "site": ["N", "2a", 0.6937, 0, 0.0023]}, "method": {"name": "r²SCAN supercell at one k-point, searched from several starting structures in PBEsol, relaxed in VASP, given its energies by single points in our DFT code, corrected for its size, and set against HSE06's band edges, with VASP's changes of energy in a larger supercell of 128 atoms", "program": "VASP 6.6.1 for the supercells' structures, with our DFT code for their energies, our DFT code for the band edges and the permittivity, and pydefect 0.10.1 for the correction", "known_error": "Twenty-four acceptors' levels were 0.26 eV from measured ones on average, and mostly too deep; formation energies were 0.5 eV off for Schottky and Frenkel pairs, nearly all in halides, and a like calculation of neutral oxygen vacancies was 0.8 eV off; those tests had no larger supercell, with which 21 acceptors' error fell from 0.22 to 0.16 eV. All those tests but the oxygen vacancies' had VASP's energies for the supercells, and not our DFT code's. The cells weren't relaxed again in our DFT code, which would usually change the energies only slightly. A capture's relaxation and emission peak are more sensitive to that."}, "notes": ["The remaining notes are on the crystal's structure and ground state.", "The gap in r²SCAN is typically 20 to 30% too narrow, by our tests."], "caution": "Some of these results are doubtful; see the notes after them.", "structure": {"cell": {"a": 10.434, "b": 6.445, "c": 7.64, "beta": 133}, "sites": [["Sc", "2a", 0, 0, 0], ["Ga", "2a", 0.0884, 0, 0.6671], ["Ga", "2a", 0.504, 0, 0.0043], ["Ga", "2a", 0.5812, 0, 0.6645], ["Ga", "4b", 0.2518, 0.2526, 0.5012], ["Ga", "4b", 0.338, 0.248, 0.1709], ["N", "2a", 0.1984, 0, 0.9997], ["N", "2a", 0.2771, 0, 0.6679], ["N", "2a", 0.6937, 0, 0.0023], ["N", "2a", 0.7623, 0, 0.6538], ["N", "4b", 0.027, 0.2599, 0.1763], ["N", "4b", 0.4406, 0.2518, 0.5021]], "relaxed_in": "r²SCAN", "starting_structure": "an ordered model of a disordered alloy, made by putting other elements into a structure from the Materials Project or the Crystallography Open Database and relaxing it with the learned potential PET-OMat"}, "values": {"host_band_gap_eV": 3.38, "stable_charges": [3, 1, 0, -1], "further_charges_may_be_stable": true, "transition_levels": [{"charges": "+3/+1", "above_valence_band_eV": null, "below_conduction_band_eV": null}, {"charges": "+1/0", "above_valence_band_eV": null, "below_conduction_band_eV": null}, {"charges": "0/-1", "above_valence_band_eV": 1.11, "below_conduction_band_eV": 2.27}], "formation_energy_with_fermi_level_at_valence_band_top_eV": {"+3": 1.14, "+2": 2.14, "+1": null, "0": 2.37, "-1": 3.48}, "formation_energy_with_fermi_level_in_mid_gap_eV": 1.79, "growth_for_these_energies": {"favours_the_defect": "most", "chemical_potentials_from_elements_at_0_K_eV": {"C": 0.0, "N": -1.31}, "in_equilibrium_with": ["the phases into which the crystal would decompose, in its place", "elemental C", "elemental Ga", "solid ScN from the Materials Project"]}, "unpaired_electrons": {"+3": 0, "+1": 2, "0": 1, "-1": 0}, "capture_of_a_carrier": {"charge_before": 0, "captures": "electron", "zero_phonon_line_eV": 2.27, "relaxation_energy_eV": null, "mean_phonon_energy_meV": null, "huang_rhys_factor": null, "classical_barrier_to_nonradiative_capture_eV": null, "emission_peak_if_radiative_eV": null, "emission_width_at_300_K_eV": null}}, "ground_state": {"method": "r²SCAN", "program": "our DFT code", "energy_above_hull_meV_per_atom": 71, "magnetic_order": "none"}, "notes_on_the_results": {"notes": ["Charges from +3 to −1 were calculated, in a supercell of 64 atoms whose images lie 10.0 Å apart. There, at one mean-value k-point, away from Γ, VASP relaxed 109 defect structures with PBEsol, and then, with r²SCAN, the best at each charge that the defect held. A relaxation stops, often at its first step in the second functional, once it is predicted to gain under 4 meV more in the first or 8 meV in the second, and that gain is counted. One that runs out of steps may have up to 50 meV left. The size correction (after Kumagai and Oba) uses a static permittivity of 10.1 to 11.2 by axis. Each of three sites of N had its own search through the charges. The numbers here are for the site N3, on which the defect costs least in r²SCAN, to within 0.05 eV, at a charge of 0. Of the six sites that N has, only three were calculated.", "Aligned by the mean electrostatic potential, HSE06's valence-band top lies 0.53 eV below r²SCAN's, and its conduction-band bottom 0.28 eV above r²SCAN's, whose gap is 2.56 eV with the supercell's settings. Unless it is said below, a deep level stays put while those edges move, so its depth changes by that edge's shift.", "The formation energies and levels are from single points in our DFT code with r²SCAN, at the same k-point, on the structures that VASP relaxed: the perfect cell's and the defect's at charges of +3, +2, +1, 0 and −1, and also as the trapped hole distorts it. The elements' energies are our DFT code's too, as the chemical potentials are. The structures, the spins, the orbitals that decide which states count, the changes in the larger supercell and the relaxation that follows a capture are VASP's. So are r²SCAN's own gap and band edges above. Any other structure's energy is VASP's, plus the two codes' difference at the nearest of those charges.", "With r²SCAN, VASP also relaxed the states that are stable or nearly so in a larger supercell, of 128 atoms whose images lie 12.3 Å apart, and corrected them likewise. That changed their energies by +0.25 eV at +3, +0.17 eV at +2, +0.14 eV at +1, +0.03 eV at 0, −0.01 eV at 0 with the hole trapped and +0.01 eV at −1. The results include those changes, while the structures, the relaxation that follows a capture and any other state's energy are the first cell's. Counting from the valence-band top, the first cell alone gave (+3/+1) at 0.37 eV; (+1/0) at 0.71 eV; (0/−1) at 1.13 eV. Not all of that is settled. A still larger cell might move (+1/0) by up to as much again, either way.", "It isn't clear whether one of its orbitals shifts with a band edge from r²SCAN to HSE06, which leaves its level (+3/+1) unsettled.", "At a charge of −1, it has 4 Ga at 1.96 Å, where N had 4 Ga at 1.98 Å. At a charge of 0, with one unpaired electron, it has 4 Ga at 1.98 to 2.03 Å, where N had 4 Ga at 1.98 Å. At a charge of +1, with two unpaired electrons, it has 4 Ga at 2.00 to 2.06 Å, where N had 4 Ga at 1.98 Å. At a charge of +3, it has 1 N at 1.33 Å and 1 Ga at 1.98 Å, where N had 4 Ga at 1.98 Å (of which 3 Ga are now 2.23 to 2.73 Å away), and lies 0.7 Å off the site, and one N atom has moved 1.3 Å towards the defect's site.", "These energies put the crystal 71 meV per atom above its competing phases of other formulas, so it is taken as level with them, which narrows the chemical potentials' range or fixes them.", "At a charge of 0 the defect can capture an electron from the conduction-band bottom, which frees 2.27 eV. The energy that the atoms then give to phonons is too sensitive to the small forces that were left on the initial structure, so it isn't given, and nor is what follows from it. Any error in HSE06's gap passes into these energies.", "The levels on the other sites are only for information, and are from r²SCAN's energies in the first supercell, counted from HSE06's valence-band top. On N5 it costs 0.59 eV more in mid-gap, and has (+3/0) at 0.69 eV; (0/−1) at 1.88 eV. On N4 it costs 0.60 eV more in mid-gap, and has (+3/0) at 0.73 eV; (0/−1) at 1.92 eV.", "These numbers aren't settled, and are only for information. With the Fermi level at the valence-band top, the formation energy came out at 1.77 eV at a charge of +1. Counted from the valence-band top, the runs put the level (+3/+1) at 0.31 eV and the level (+1/0) at 0.60 eV.", "N₂ is taken as no richer than at 1000 K and 1 bar, and all else is at 0 K. No growth is in equilibrium with so unstable a crystal. Its own atoms' chemical potentials are on average 0.07 eV higher than those that are used, and one element's may be several times that, which would shift the formation energies, but not the levels.", "Each charge's spin was chosen in PBEsol, at a k-point that splits degenerate levels, so a higher one may be the true one. Only the nearest neighbours are listed, so longer bonds may be left out. An element's sites are numbered in the order in which the structure lists them. HSE06 often makes so wide a gap too narrow, by a few tenths of an eV or, in the widest, by over 2 eV, so levels may lie further from one edge or both than is given, and one just inside the true gap may be missed. The edges' error also passes into the formation energies of charged states, and of those with a shallow or localised carrier."]}, "run_times": {"this_property": ["Our DFT code, r²SCAN single point, 8 runs: from 11 s (16 atoms, 45 k-points) to 88 s (64 atoms, 1 k-point, spin-polarised) on 4 vCPUs (Intel Xeon), summing to 6.9 min.", "Our DFT code, HSE06 single point with band energies (16 atoms, 45 k-points, bands at 5 k-points): 92 s on 16 vCPUs (AMD EPYC).", "Our DFT code, r²SCAN single point with band energies, 2 runs (16 atoms, 100 k-points): 21 s (bands at 4 k-points) and 43 s (bands at 14 k-points) on 4 vCPUs.", "Our DFT code, r²SCAN DFPT Γ-point phonons, permittivity and Born charges with their ground state (16 atoms, 96 k-points, further k-points of its own for the field's response): 2.6 min on 4 vCPUs (AMD EPYC 9R45).", "pydefect, finite-size charge corrections, 138 runs: 2 to 4 s each on 4 vCPUs, summing to 5.3 min.", "Its runs, timed or not, include those on the perfect crystal, and any on an element, but not those behind its hull of competing phases."]}}